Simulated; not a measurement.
{"formula": "Rb2NiCo2S4", "space_group": "Fmmm", "property": "magnetocrystalline anisotropy and orbital moments", "method": {"name": "r²SCAN with spin–orbit coupling, by second variation with a local stand-in for r²SCAN's exchange–correlation kernel in the spins' response", "program": "dft", "known_error": "Our tests hardly cover such a crystal, and so don't give its error."}, "notes": ["Orbital moments are means over a site's atoms, within atomic spheres, in second variation, and positive where parallel to the atom's spin.", "The finest k-mesh has 432 points, with 216 empty bands and a smearing of 0.05 eV.", "The anisotropy is for 0 K, and includes the dipolar energy. We haven't tested the orbital moments against measurements.", "The remaining notes are on the crystal's structure and ground state.", "r²SCAN's large moments can open a gap in a chalcogenide or pnictide of Fe, Co or Ni that is really a metal, as FeSe is, though a real gap may also be over twice as wide.", "r²SCAN can choose the wrong magnetic order, or give one to a crystal that really has none."], "caution": "Some of these results are doubtful; see the notes after them.", "values": {"anisotropy_constant_MJ_per_m3": 0.075, "anisotropy_energy_meV_per_magnetic_atom": 0.047, "easy_axis": "b", "hard_axis": "c", "direction_is_clear_of_the_known_error": false, "orbital_moments_μB": {"spins along b": {"Co": 0.013}, "spins along a": {"Co": 0.026}}}, "structure": {"cell": {"a": 5.77, "b": 9.896, "c": 14.026}, "sites": [["Rb", "8i", 0, 0, 0.3377], ["Ni", "4a", 0, 0, 0], ["Co", "8e", 0.25, 0.25, 0], ["S", "16m", 0, 0.1667, 0.1038]], "relaxed_in": "r²SCAN", "starting_structure": "a calculated one from the Open Quantum Materials Database"}, "ground_state": {"method": "r²SCAN", "program": "dft", "energy_above_hull_meV_per_atom": 38, "magnetic_order": "antiferromagnetic"}, "notes_on_the_results": {"notes": ["In the calculated order, spins are parallel out to 2.88 Å, and opposed in all of the Co–Co pairs at 4.95 Å and in all at 5.73 Å. The real crystal's pattern can be another.", "These values may be far off, even in sign, since it is an insulator whose Co has 4 of one spin's d orbitals, and 3 of the other's, over 80% full.", "Spin–orbit coupling is added to the collinear state by second variation. In r²SCAN the spin moments within atomic spheres are Co ±1.01 μB. Without spin–orbit coupling, and on a rough k-mesh, the gap is about 0.8 eV.", "The easiest direction comes out as b. Spins along a cost 0.047 meV per magnetic atom more, and along c, the hardest, 0.407. The barrier between the first two is K = 0.075 MJ/m³. K is less than semilocal functionals usually miss by in an insulator, so which direction is easier isn't settled.", "In meV per magnetic atom, the energy along a less that along b is made of +0.059 from spin–orbit coupling in second variation and −0.012 from the dipolar fields of every atom's moment, an anion's too (without a sample's shape). Half the change in each element's spin–orbit energy is Rb −0.001, Ni +0.040, Co +0.012, S −0.005. That splits what two elements cause together equally between them, and would add up to the first part if second order were exact.", "The DFT code's own check of how the spins respond is poor here, so second variation may be far off a self-consistent result."]}, "run_times": {"this_property": ["r²SCAN single point with force-theorem magnetic anisotropy, 2 runs (18 atoms, 54 k-points, spin-polarised): 28 s and 3.3 min (432-point k-mesh for the non-self-consistent bands) on 16 vCPUs.", "pymatgen, Ewald sums of magnetic dipoles: 1 s on 4 vCPUs (Intel Xeon).", "Together these used 60 vCPU-minutes."]}}